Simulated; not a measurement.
{"title": "Diffusion of Zr through TiB₂, by Ti vacancies", "series": ["Guests in TiB₂, on the Ti site", "Zr in conducting borides, oxides and phosphides, on a metal's site"], "method": "Plane-wave PAW DFT in our DFT code, in a neutral periodic cell of the ideal crystal, of fixed size, at 0 K, with no zero-point energy or spin–orbit coupling. The learned potential PET-OMat-S 1.0 proposed starting structures, and gives none of the values. r²SCAN relaxed them with quicker settings: a 2×2×2 k-mesh, a smearing of 0.2 eV, coarser grids, larger cores for a host's late metals, and plane waves that fade out around 390 eV. r²SCAN's energies are single points at those structures, on a 6×6×5 mesh (interpolated from a coarser one) with that cutoff at 390 eV and a search for lower electronic and magnetic states, and are extrapolated from a smearing of 0.1 eV to none. PBEsol, RPBE and optB86b-vdW gave single points on the coarse mesh, with spin only where r²SCAN has moments and with those structures stretched to each one's own lattice, and take r²SCAN's correction for the mesh.", "search": "The potential found 7 forms and tried 32 paths between them. r²SCAN then made 8 relaxations, screened the saddles that could matter by single points, and made 3 climbing-image elastic bands, from bent starts. No saddle's vibrations were calculated. The search allows one vacancy, within 5.5 Å of the guest, and at most one host atom on a wrong site, so it leaves out clusters of vacancies. This is diffusion through the perfect lattice, while in a real film grain boundaries are often much faster.", "definitions": "The migration barrier is the highest saddle of the lowest path found on which the guest can travel without end, over the defect's lowest form. The pair has to travel as a whole, so the vacancy must also get round the guest, or leave it and come back. A binding energy is positive where the two attract. The activation energies are the highest saddle over the lone guest on its site, with and without the cost of making the vacancy, and hold at low temperature while few guests are paired. But where a vacancy costs less than the binding energy, most guests on these sites are paired in equilibrium, so the one with equilibrium vacancies counts from the pair, and equals the migration barrier. Clusters aren't allowed for. A guest that prefers another sort of site has to pay that difference too. A removed host atom goes to a reservoir at either of two limits. Each is where the host meets that pure element (hexagonal close-packed Ti; α-rhombohedral B) or, if that comes first, where the other element's vacancies cost nothing. Each method has its own limits, which are named as in r²SCAN. These are outer bounds, which ignore antisites, the host's other compounds and any that the guest would form. A relaxation volume is by how much the defect would swell the crystal at a fixed shape (which the bulk modulus also assumes), and directions are on the conventional cell's three axes.", "known_errors": "Against measurements, the main method's activation energies with equilibrium vacancies, taken at a pure element's chemical potential or midway between the two and not at these records' narrower limits, were 51% off on average (2.25 eV, and at worst 101% too high, for Mo in MoSi₂) for 10 cases in TiC, ZrC, NbC, NiAl, MoSi₂, TiSi₂, CoSi₂ and TiN, and 9 were too high. That misses our mark for the values. The other functionals erred alike. The cell's size and the search's limits explain a part. The rest, which wasn't tested, is probably that real samples are off stoichiometry, and diffuse by clusters of defects or along boundaries. So diffusion in a real film may be many decades faster. The barrier wasn't checked apart from the other terms. In tests, a final mesh 1.6 times as dense moved 9 barriers by 0.01 eV on average (0.4% of their size, and 0.03 eV at most), and 21 vacancies' formation energies by 0.03 eV on average (1.4% of their size, and 0.13 eV at most). Cells of twice the size moved 14 barriers by 0.09 eV on average (3.0% of their size, and 0.39 eV at most), and 12 vacancies' formation energies by 0.07 eV on average (2.3% of their size, and 0.29 eV at most). VASP in our DFT code's place moved 7 barriers by 0.01 eV on average (0.3% of their size, and 0.02 eV at most), and 4 vacancies' formation energies by 0.01 eV on average (0.3% of their size, and 0.02 eV at most). The search can miss a lower path or form. Of 53 routes that a test searched again, twice as hard and with other potentials, 4 ended with a saddle or a resting form over 0.1 eV lower, and 2 with one that much higher, by up to 23% of the barrier. Binding energies are less sure in proportion. The denser mesh moved 7 of them by 0.03 eV on average (9% of their size, and 0.06 eV at most), and the larger cells moved 10 by 0.04 eV (10%, and 0.14 eV at most).", "host": {"name": "TiB₂", "structure": "AlB₂ type", "space_group": "P6/mmm (191)", "r²SCAN lattice constants, Å": [3.025, 3.025, 3.222], "r²SCAN bulk modulus, GPa": 263, "supercell": "192 sites, at least 12.1 Å from their images", "formation energy, eV per atom": {"r²SCAN": -1.12, "PBEsol": -1.13, "RPBE": -1.04, "optB86b-vdW": -1.1}, "r²SCAN mean Bader charges, e": {"Ti": 1.54, "B": -0.77}, "r²SCAN chemical potentials, in eV from the pure elements'": {"Ti-rich": {"Ti": 0.0, "B": -1.68}, "B-rich": {"Ti": -3.36, "B": 0.0}}}, "values": {"migration barrier, eV": {"r²SCAN": 6.37, "PBEsol": 6.46, "RPBE": 6.14, "optB86b-vdW": 6.25}, "vacancy's formation energy, eV": {"against pure Ti": {"r²SCAN": 5.19, "PBEsol": 5.6, "RPBE": 4.92, "optB86b-vdW": 5.27}, "Ti-rich": {"r²SCAN": 5.19, "PBEsol": 5.6, "RPBE": 4.92, "optB86b-vdW": 5.27}, "B-rich": {"r²SCAN": 1.82, "PBEsol": 2.21, "RPBE": 1.81, "optB86b-vdW": 1.98}}, "activation energy with equilibrium vacancies, eV": {"Ti-rich": {"r²SCAN": 11.53, "PBEsol": 12.05, "RPBE": 11.04, "optB86b-vdW": 11.5}, "B-rich": {"r²SCAN": 8.17, "PBEsol": 8.66, "RPBE": 7.93, "optB86b-vdW": 8.21}}, "binding energy of the lowest pair, eV": {"r²SCAN": 0.03, "PBEsol": 0.02, "RPBE": 0.02, "optB86b-vdW": 0.02}, "activation energy at a fixed concentration of vacancies, eV": {"r²SCAN": 6.34, "PBEsol": 6.45, "RPBE": 6.12, "optB86b-vdW": 6.23}, "r²SCAN binding energy of a pair 5.24 Å apart, partly with the quicker settings, eV": 0.02, "the path's highest hop that moves the guest": {"in which": "the guest moves 2.96 Å", "its top over the lowest pair, eV": {"r²SCAN": 6.37, "PBEsol": 6.46, "RPBE": 6.14, "optB86b-vdW": 6.25}}, "directions": "That barrier is for travel within the (0 0 1) plane or any equivalent. A vacancy that goes further than 5.5 Å from the guest wasn't tried, and might open more directions at that barrier.", "migration barrier in all three dimensions (an upper bound), eV": {"r²SCAN": 11.05, "PBEsol": 11.01, "RPBE": 10.49, "optB86b-vdW": 10.82}, "agreement": "r²SCAN, PBEsol, RPBE and optB86b-vdW put the migration barrier from 6.14 to 6.46 eV, a spread of 5% of r²SCAN's value."}, "rates": {"about": "Each is log₁₀ of a rate in s⁻¹, as ν exp(−E/kT) with that functional's energy. ν is 6.2 THz, the frequency in a sine-shaped well of the limiting hop's r²SCAN height, length and mass. That leaves out the entropy and the number of equivalent hops, which can add two or more decades, and an error of 0.1 eV is 0.75 decades at 400 °C.", "one pair's passages over the highest saddle": {"100 °C": {"r²SCAN": -73.2, "PBEsol": -74.5, "RPBE": -70.1, "optB86b-vdW": -71.6}, "400 °C": {"r²SCAN": -34.9, "PBEsol": -35.6, "RPBE": -33.2, "optB86b-vdW": -34.0}, "800 °C": {"r²SCAN": -17.1, "PBEsol": -17.6, "RPBE": -16.0, "optB86b-vdW": -16.6}}}, "the lowest form, in r²SCAN": {"form": "The guest is on a site of Ti, 0.03 Å from its centre. Empty site: Ti (3.0 Å from the guest).", "guest's nearest atoms' distances, Å": {"B": [2.4, 2.4, 2.4, 2.4, 2.42, 2.42, 2.42, 2.42, 2.43, 2.43, 2.44, 2.44], "Ti": [3.01, 3.01, 3.04, 3.04, 3.06]}, "guest's Bader charge, e": 1.68, "guest's Bader volume, Å³": 10.8, "guest's moment, μB": 0.0, "relaxation volume, Å³": 4.1, "atoms around the guest (x y z from it, Å)": "B 1.51 -0.88 1.65; B 1.51 -0.88 -1.65; B 1.51 0.88 1.65; B 1.51 0.88 -1.65; B -0.02 -1.76 1.66; B -0.02 -1.76 -1.66; B -0.02 1.76 1.66; B -0.02 1.76 -1.66; B -1.56 -0.88 1.65; B -1.56 -0.88 -1.65; B -1.56 0.88 -1.65; B -1.56 0.88 1.65; Ti 1.49 -2.61 0.00; Ti 1.50 2.61 0.00; Ti -1.54 -2.62 0.00; Ti -1.54 2.62 0.00; Ti -3.06 0.00 0.00; Ti -0.03 0.00 3.24; Ti -0.03 0.00 -3.24"}, "the highest saddle, in r²SCAN": {"on a hop in which": "the guest moves 2.96 Å", "guest's nearest atoms' distances, Å": {"B": [2.18, 2.18, 2.19, 2.19, 2.8, 2.8, 2.8, 2.8, 2.8, 2.8, 2.8, 2.8], "Ti": [2.72, 2.72]}, "guest's Bader charge, e": 1.64, "guest's Bader volume, Å³": 12.6, "guest's moment, μB": 0.0, "relaxation volume, Å³": 8.3, "atoms around the guest (x y z from it, Å)": "B 0.00 -0.94 1.97; B 0.00 -0.94 -1.97; B 0.00 0.95 1.97; B 0.00 0.95 -1.97; Ti 0.00 -2.72 0.00; Ti 0.00 2.72 0.00; B 1.49 -1.72 -1.62; B 1.49 -1.72 1.63; B -1.49 -1.72 -1.63; B -1.49 -1.72 1.63; B -1.49 1.73 -1.62; B 1.49 1.73 -1.63; B -1.49 1.73 1.63; B 1.49 1.73 1.63"}, "path": {"about": "Energies here are r²SCAN's with the quicker settings, over form A, which is the lowest with the final ones. These hops can be repeated without end, and each round advances the guest by 1.51 Å along [1 1 0] on average.", "forms": {"A": {"energy, eV": 0.0, "form": "The guest is on a site of Ti, 0.03 Å from its centre. Empty site: Ti (3.0 Å from the guest)."}, "B": {"energy, eV": 0.0, "form": "The guest is on a site of Ti, 0.0 Å from its centre. Empty site: Ti (5.2 Å from the guest)."}}, "hops": [{"from": "A", "to": "B", "in which": "an atom of Ti moves 2.98 Å", "top, eV": 5.92}, {"from": "B", "to": "A", "in which": "an atom of Ti moves 2.98 Å", "top, eV": 5.92}, {"from": "A", "to": "A", "in which": "the guest moves 2.96 Å", "top, eV": 6.32}]}, "run_times": ["r²SCAN relaxation of the perfect supercell, in our DFT code (192 atoms): 76 s on 16 vCPUs (AMD EPYC).", "r²SCAN single points at the full cutoff, on the fine mesh with a search for lower electronic states, and on the coarse mesh, in our DFT code, 2 runs (191 to 192 atoms): 804 to 831 s each on 16 vCPUs (AMD EPYC, Intel Xeon).", "single points in PBEsol, RPBE, optB86b-vdW, in our DFT code, 2 runs (191 to 192 atoms): 163 to 170 s each on 8 vCPUs (AMD EPYC).", "relaxations of a reference crystal or molecule in each functional, in our DFT code, 8 runs (2 to 36 atoms): 6 to 49 s each on 8 vCPUs (AMD EPYC).", "a search for forms and paths with the learned potential PET-OMat-S 1.0, which only proposes structures (191 atoms): 760 s on 8 vCPUs (Intel Xeon).", "a stretch of the search for the lowest path, which is many r²SCAN relaxations and elastic bands, in our DFT code (191 atoms): 95 s on one H100.", "r²SCAN single points at the full cutoff, on the fine mesh with a search for lower electronic states, and on the coarse mesh, in our DFT code, 5 runs (191 to 192 atoms): 29 to 37 s each on one H100.", "single points in PBEsol, RPBE, optB86b-vdW, in our DFT code, 2 runs (191 to 192 atoms): 12 to 37 s each on one H100.", "a search for single sites' forms with the learned potential PET-OMat-S 1.0, which only proposes structures, 2 runs (191 to 192 atoms): 137 to 612 s each on 4 vCPUs (AMD EPYC).", "r²SCAN relaxations of one site, in our DFT code, 2 runs (191 to 192 atoms): 74 to 100 s each on 8 vCPUs (AMD EPYC, Intel Xeon 6975P-C)."]}